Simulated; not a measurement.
{"title": "A matched pair for the selective deposition of Ru: Ru(EtCp)₂, with SiMe₂(nOct)(NMe₂) as the inhibitor, on Ru(0001) and on SiO₂", "precursor": "Ru(EtCp)₂ [bis(ethylcyclopentadienyl)ruthenium]", "inhibitor": "SiMe₂(nOct)(NMe₂) [(dimethylamino)dimethyl(octyl)silane]", "co-reactant": "H₂ [hydrogen]", "series": ["Selective deposition: Ru(EtCp)₂ [bis(ethylcyclopentadienyl)ruthenium], after each inhibitor, on two surfaces. The first is bare Ru(0001), and the second is amorphous SiO₂ with 4.1 OH per nm²"], "method": "Plane-wave PAW DFT, on periodic slabs. Learned potentials quenched any glass and proposed the poses and paths, and r²SCAN+rVV10 refined the lowest, so it gives the structures, bond lengths and charges. The other functionals' energies are single points on those structures, with hybrids only where the slab has a gap. A lower pose or path may exist, and only a few sorts of first reaction were searched. On a layer those were up to three sorts at what is left of the surface, and one attack on the inhibitor.", "known_errors": "Such calculations failed our test of whether they predict a measured selectivity. A kinetic rule, which we fixed beforehand, turned their energies into a call of growth on one surface, on the other, or with no selectivity. It was right for 22 of 50 published cases (44%), where always saying “no selectivity” is right for 25. Of the 25 selective cases it got 6 and had 3 backwards, and it called 9 of the other 25 selective. Where all the functionals agreed it was right for 19 of 38. On 24 further cases it got 11, as does that same guess. This tests the slabs, the energies and that rule together, and says nothing of any one energy's accuracy. The simpler comparisons of rates that are given here weren't tested themselves, and neither they nor the methods' agreement should be read as a forecast of whether or where a film grows. Each surface is one small, ideal patch, which is taken to stay as it is. A rate is that of the most reactive site that was found, however scarce, so a face with few such sites can seem as reactive as one with many. Steps, grain boundaries, dirt, later reactions, the precursor's decomposition in the gas and the growth of nuclei are left out, so a ratio of first steps' rates isn't a film's selectivity. This method's transition states missed our check against measurements: r²SCAN+rVV10 put 18 of 19, mostly of small molecules on silicon and metals, lower against the gas than experiments do, and was off by 0.38 eV on average (76% of their mean size, or 3.7 decades in a rate at 250 °C), and rev-vdW-DF2 by 0.30 eV (59%). A second check judged r²SCAN+rVV10's mean errors by pass marks that we fixed beforehand. Its measurements are mostly of small molecules, and its desorptions mostly of weakly bound ones, near 200 K. The 55 free-energy barriers to desorption from metals were 22% off, mostly too high, which passes, but is no better than guessing one value for all (rev-vdW-DF2 was 30% off, mostly too low, and misses). Without Au and Ag r²SCAN+rVV10's error is 32%, which would miss. The 31 on bare oxides and graphite were 18% off, which passes (rev-vdW-DF2 was 29% off, and misses). The 20 prefactors of desorption were 1.5 decades off, mostly too high, which only just passes, but is no better than guessing one value for all. The 16 free-energy barriers to a first reaction on metals were 26% off, mostly too low, which misses (rev-vdW-DF2 was 26% off, mostly too low, and misses). The 14 free-energy barriers to a layer's decomposition on metals were 51% off, mostly too high, which misses, and is no better than guessing one value for all (rev-vdW-DF2 was 50% off, and misses). The worst was four times too high, in a perfect layer that left its fragments no free site, and 3 more layers gave no value. The 10 chances that a precursor reacts at a collision were 4.2 decades off, too high in 8, which misses, and is no better than guessing one value for all (rev-vdW-DF2 was 4.0 decades off, too high in 8, and misses). About half of those references are our estimates from the dose that saturates a face, whereas the calculation is for its best site. The 12 chances that H₂ or CH₄ reacts at a collision with a metal were 1.6 decades off, too high in 12, which passes (rev-vdW-DF2 was 1.0 decades off, too high in 10, and passes). The 43 full layers' densities were 27% off, which misses. On metals the outcome was right for 42 of 43 molecules that react on heating, and 18 of 27 that leave whole, which misses. Another 5 of its slowest cases hadn't ended. No rate was checked for a precursor of Mo, Ru or Hf, on a native oxide, or for any precursor on a layer. The SiO₂ slab isn't in its lowest form. The values here count from the slab as it was prepared, unless they say otherwise.", "definitions": "Energies are electronic ones, in eV, with no zero-point term. A binding energy, a top and a reaction energy count from the surface and the molecule apart, and are negative where they lie lower. A reaction's top is its highest saddle, or what stands in for one, and its products may lie higher still. Its barrier is that top above the whole molecule's bound state, as it's given. No barrier was searched between that state and the gas or a path's start, so the desorption barrier is taken as the binding's size. A reaction's values are those of the site where its path was followed, and its product may lie lower at another. A table of the fastest reaction's rates takes each method's own fastest at each temperature. But on a layer each reaction's way in from the gas was followed too, and gives the top where it's the harder step. A layer's loss counts from the intact layer, with any co-reactant apart. It's that of one of the better-held molecules, so a weaker one may go sooner, and the last ones later. A method that has no value for it is given r²SCAN+rVV10's in the fates. Those and the uptakes are a freshly dosed layer's, before any co-reactant. A star marks what is bound to the surface, and ·H a molecule or ligand that has taken up a hydrogen.", "rates": {"about": "Rates are by transition-state theory, from each named method's energies on r²SCAN+rVV10's structures, with a value for each temperature. The spread is the range of the methods' logarithms. rev-vdW-DF2 and optB88-vdW are close kin, so their agreement shows little. Gases are ideal, with their translation, rigid rotation, symmetry number and spin. Calculated vibrations are r²SCAN+rVV10's harmonic ones, of the whole molecule and of the surface's light atoms that it engages. A small imaginary one counts as real, and any under 50 cm⁻¹ is raised to that. Estimated vibrations come from a rule of ours, which turns a gas's rigid motions into soft vibrations and is fitted to calculated ones, so their prefactors are only typical ones. On 919 calculated states, most of them outside that fit, it misses the free energy's thermal part by 12% on average (about 13-fold in a rate at 280 °C), and by far more with bulky ligands, so it's shifted to match a like calculated state where there is one. For a bulky precursor that is bonded or reacting on an insulator's layer, that shift instead comes from fits of ours to how tightly its structure is held, made on about 4,000 calculated states. With each face left out in turn, they miss those states' thermal part by 5% on average (about threefold in a rate at 250 °C). They're less sure in the most crowded states, and at a top that is no saddle. On a conductor's layer the same fits are used, and are less sure, since they were made on insulators. They're corrected there by half of their mean miss on the clean face, for that precursor or else for others. Every site is taken to cover 0.2 nm², to match the calculated one, to ignore its neighbours and to trap each molecule that strikes it while it's empty. Desorption follows from that by detailed balance. “At once” marks a constant over kT/h, about 10¹³ s⁻¹, where this theory fails and no spread is given. A reaction's rate is how fast an unreacted site is converted for good, if that were its only reaction. A product can fall back until its by-product leaves, or until a further step uses it up, which is assumed to take a second. Only the time that a site spends unreacted is counted, so a rate can exceed that step's. A layer's group that leaves as a molecule counts as lost only once it's in the gas. An H atom that splits off an arriving molecule on a metal is assumed not to return. The rate includes the wait for a molecule, so it can't exceed the collisions, and methods that all reach that limit may still differ on the barrier. Tunnelling, other conformers and a weakly bound molecule's free gliding are left out, so the spread isn't the whole error. These are single steps on an ideal face, and not rates of growth.", "celsius": [150, 250, 350], "pressures_Pa": {"precursor": 10, "inhibitor": 100, "co-reactant": 100}}, "surfaces": {"Ru(0001)": {"is": "bare Ru(0001)", "work_function_eV": {"r²SCAN+rVV10": 5.15}}, "SiO₂": {"is": "amorphous SiO₂ with 4.1 OH per nm²", "note": "This is one patch of 1.5 nm² of one glass, whose sites differ from each other and from other patches'. It has strained small rings, and hollows about 5 Å deep.", "slab's_band_edges_from_the_vacuum_eV": {"r²SCAN+rVV10": {"highest_filled": -8.15, "lowest_empty": -1.93}, "HSE06-D3(BJ)": {"highest_filled": -9.09, "lowest_empty": -1.75}}}}, "precursor_on_the_clean_surfaces": {"Ru(0001)": {"cell": "1.01 nm², 64 atoms before the gas, 3×3 k-points and 510 eV", "doubts": ["Some of these results are doubtful; see the notes after them."], "whole_molecule": {"held_by": "3 bonds between its Ru and the face's Ru and 5 bonds between its C and the face's Ru", "shortest_distances_Å": {"its Ru to the face's Ru": 2.56, "its C to the face's Ru": 2.14}, "its_most_stretched_bond": "Ru–C, by 114%", "bader_charge_of_the_bound_molecule_e": -0.38, "binding_energy_eV": {"r²SCAN+rVV10": -3.15, "rev-vdW-DF2": -2.7, "optB88-vdW": -2.62, "spread": "0.53 eV (17%)"}, "vibrations": "calculated", "desorption": {"log10_prefactor_per_second_at_250_C": 18.1, "log10_rate_constant_per_second": {"r²SCAN+rVV10": [-20.3, -13.0, -8.0], "rev-vdW-DF2": [-15.0, -8.6, -4.3], "optB88-vdW": [-14.0, -7.9, -3.7], "spread": [6.3, 5.1, 4.3]}}}, "fastest_reaction_by_r²SCAN+rVV10_at_250_C": {"equation": "Ru(EtCp)₂ → C₁₄H₁₇Ru* + H*, by C–H scission", "doubts": ["Its top is the highest structure on the lowest way through all that DFT's search calculated, and may be no true saddle.", "Some of these results are doubtful; see the notes after them."], "sort": "scission of one of its C–H bonds", "lengths_at_its_top_Å": {"C–H, parting": 1.44}, "bader_charge_of_the_gas's_atoms_at_its_end_e": -0.59, "reaction_energy_eV": {"r²SCAN+rVV10": -3.94, "rev-vdW-DF2": -3.44, "optB88-vdW": -3.31, "spread": "0.63 eV (16%)"}, "vibrations": "calculated", "log10_prefactor_per_second_at_250_C": 13.0, "notes_on_the_results": {"doubts": ["An approximate top stands in for its transition state, so its rate is rough.", "On its path the molecule comes near its periodic image, so the values include that contact."]}}, "other_reactions": [{"equation": "Ru(EtCp)₂ → Ru(EtCp)* + EtCp*", "no_result": "DFT followed it, but its top, its product or its rate was unsound, so its values are left out. As calculated it wasn't clearly faster than those that are given, though it might be."}], "notes_on_the_results": {"doubts": ["The bound molecule comes within 2.3 Å of its periodic image, so its energy includes that contact.", "The bound molecule has a bond far longer than in the gas (Ru–C, by 114%), so it's only loosely called whole. Its binding, and the barriers that count from it, are those of a molecule that has already opened or partly come apart."]}}, "SiO₂": "It isn't given here."}, "inhibitor_on_the_clean_surfaces": {"Ru(0001)": {"cell": "1.57 nm², 100 atoms before the gas, 3×3 k-points and 510 eV", "doubts": ["Some of these results are doubtful; see the notes after them."], "whole_molecule": {"held_by": "1 bond between its N and the face's Ru", "shortest_distances_Å": {"its N to the face's Ru": 2.34}, "its_most_stretched_bond": "Si–N, by 5%", "bader_charge_of_the_bound_molecule_e": -0.01, "binding_energy_eV": {"r²SCAN+rVV10": -2.42, "rev-vdW-DF2": -1.87, "optB88-vdW": -2.05, "spread": "0.55 eV (23%)"}, "vibrations": "calculated", "desorption": {"log10_prefactor_per_second_at_250_C": 21.5, "log10_rate_constant_per_second": {"r²SCAN+rVV10": [-8.2, -2.5, 1.4], "rev-vdW-DF2": [-1.7, 2.8, 5.8], "optB88-vdW": [-3.8, 1.0, 4.3], "spread": [6.5, 5.3, 4.4]}}}, "fastest_reaction_by_r²SCAN+rVV10_at_250_C": {"equation": "SiMe₂(nOct)(NMe₂) → C₁₂H₂₈NSi* + H*, by C–H scission", "doubts": ["Some of these results are doubtful; see the notes after them."], "sort": "scission of one of its C–H bonds", "lengths_at_its_top_Å": {"C–H, parting": 1.45}, "bader_charge_of_the_gas's_atoms_at_its_end_e": -0.63, "reaction_energy_eV": {"r²SCAN+rVV10": -2.94, "rev-vdW-DF2": -2.38, "optB88-vdW": -2.39, "spread": "0.56 eV (19%)"}, "vibrations": "calculated", "log10_prefactor_per_second_at_250_C": 12.2, "notes_on_the_results": {"doubts": ["On its path the molecule comes near its periodic image, so the values include that contact.", "Its reaction energy is that of a lower form of the product, to which no way was calculated."]}}, "other_reactions": [{"equation": "SiMe₂(nOct)(NMe₂) → SiMe₂(nOct)* + NMe₂*", "doubts": ["Some of these results are doubtful; see the notes after them."], "r²SCAN+rVV10": {"reaction_energy_eV": -2.94}, "notes_on_the_results": {"doubts": ["No path was found.", "On its path the molecule comes near its periodic image, so the values include that contact.", "Its reaction energy is that of a lower form of the product, to which no way was calculated."]}}], "notes_on_the_results": {"doubts": ["The bound molecule comes within 2.7 Å of its periodic image, so its energy includes that contact."]}}, "SiO₂": {"cell": "2.90 nm², 202 atoms before the gas, 1×1 k-points and 540 eV", "doubts": ["Some of these results are doubtful; see the notes after them."], "whole_molecule": {"held_by": "1 hydrogen bond between its N and the face's H", "shortest_distances_Å": {"its N to the face's H": 1.51}, "its_most_stretched_bond": "Si–N, by 4%", "bader_charge_of_the_bound_molecule_e": 0.14, "binding_energy_eV": {"r²SCAN+rVV10": -1.35, "rev-vdW-DF2": -1.29, "optB88-vdW": -1.67, "HSE06-D3(BJ)": -1.47, "ωB97M-V": -1.33, "spread": "0.38 eV (28%)"}, "vibrations": "calculated", "desorption": {"log10_prefactor_per_second_at_250_C": 20.0, "log10_rate_constant_per_second": {"r²SCAN+rVV10": [4.8, 7.7, 9.7], "rev-vdW-DF2": [5.5, 8.3, 10.1], "optB88-vdW": [1.0, 4.6, 7.1], "HSE06-D3(BJ)": [3.3, 6.5, 8.7], "ωB97M-V": [5.0, 7.9, 9.8], "spread": [4.5, 3.7, 3.0]}}}, "fastest_reaction_by_r²SCAN+rVV10_at_250_C": {"equation": "O–H* + SiMe₂(nOct)(NMe₂) → O–SiMe₂(nOct)* + HNMe₂", "doubts": ["Its top is the highest structure on the lowest way through all that DFT's search calculated, and may be no true saddle.", "Some of these results are doubtful; see the notes after them."], "sort": "exchange of its NMe₂ with the face's O–H", "lengths_at_its_top_Å": {"O–H, parting": 1.89, "H–N, forming": 1.03, "Si–O, forming": 2.22}, "reaction_energy_with_the_by_product_in_the_gas_eV": {"r²SCAN+rVV10": -1.1, "rev-vdW-DF2": -1.0, "optB88-vdW": -1.26, "HSE06-D3(BJ)": -1.2, "ωB97M-V": -1.14, "spread": "0.26 eV (24%)"}, "the_same_with_the_product_settled_to_a_lower_form_which_the_rates_do_not_use_eV": {"r²SCAN+rVV10": -1.21, "rev-vdW-DF2": -1.09, "optB88-vdW": -1.4, "HSE06-D3(BJ)": -1.31, "ωB97M-V": -1.27, "spread": "0.31 eV (26%)"}, "desorption_barrier_of_the_by_product_eV": {"r²SCAN+rVV10": 0.51, "rev-vdW-DF2": 0.46, "optB88-vdW": 0.67, "HSE06-D3(BJ)": 0.49, "ωB97M-V": 0.55, "spread": "0.21 eV (41%)"}, "vibrations": "calculated", "log10_prefactor_per_second_at_250_C": 11.6, "notes_on_the_results": {"doubts": ["An approximate top stands in for its transition state, so its rate is rough."]}}, "notes_on_the_results": {"doubts": ["The bound molecule comes within 2.9 Å of its periodic image, so its energy includes that contact."]}}}, "inhibitor_layers": {"Ru(0001)": {"form": "a layer of SiC₁₂H₂₈N from SiMe₂(nOct)(NMe₂), held by C–Ru and N–Ru bonds (SiMe₂(nOct)(NMe₂) → SiC₁₂H₂₈N* + ½ H₂)", "molecules_in_the_cell": 3, "molecules_per_nm2": 1.9, "height_Å": 9.3, "bonds_to_the_face": {"C–Ru": {"for_each_molecule": 3.0, "mean_Å": 2.22}, "N–Ru": {"for_each_molecule": 1.0, "mean_Å": 2.31}, "Si–Ru": {"for_each_molecule": 0.3, "mean_Å": 2.39}}, "share_of_the_face_hidden_from_above": 0.95, "widest_opening_from_above_Å": 1.7, "widest_opening_with_one_missing_Å": 2.0, "energy_of_adding_the_first_eV": {"r²SCAN+rVV10": -2.52, "rev-vdW-DF2": -2.01, "optB88-vdW": -2.1, "spread": "0.51 eV (20%)"}, "loss_by_heat": {"doubts": ["Only the scission of one of each molecule's Si–C bonds was searched. Its other bonds may part far sooner.", "Some of these results are doubtful; see the notes after them."], "reaction_energy_eV": {"r²SCAN+rVV10": 0.1, "rev-vdW-DF2": 0.1, "optB88-vdW": 0.2, "spread": "0.10 eV (100%)"}, "vibrations": "calculated and estimated", "log10_rate_of_crossing_its_top_per_molecule_per_second": {"r²SCAN+rVV10": [9.7, 10.3, 10.8], "rev-vdW-DF2": [10.0, 10.6, 11.0], "optB88-vdW": [8.9, 9.7, 10.3], "spread": [1.1, 0.9, 0.7]}, "notes_on_the_results": {"doubts": ["By r²SCAN+rVV10 at 250 °C its product mostly falls back, so its rate of crossing is an upper limit on its decomposing by this path.", "In C₁₂H₂₈NSi* → CH₂* + C₁₁H₂₆NSi* nothing was followed to the gas. Its products lie where the path ended, which may be far above their lowest places. So the molecule may decompose nearly as fast as it crosses that top.", "Of the layer's molecules, 1 broke further as it was packed. Only the others were tried, and the best held of those where the better-held half has none."]}}, "notes_on_the_results": {"doubts": ["In the layer with a hole other bonds changed as DFT relaxed it (1 Si–C parted), which its energy includes."]}}, "SiO₂": {"form": "a layer of SiC₁₀H₂₃ from SiMe₂(nOct)(NMe₂), held by Si–O bonds, in place of some of the face's H (SiMe₂(nOct)(NMe₂) + H* → SiC₁₀H₂₃* + C₂H₇N)", "molecules_in_the_cell": 4, "molecules_per_nm2": 2.8, "height_Å": 10.0, "bonds_to_the_face": {"Si–O": {"for_each_molecule": 1.0, "mean_Å": 1.67}}, "share_of_the_face_hidden_from_above": 0.99, "widest_opening_from_above_Å": 0.6, "widest_opening_with_one_missing_Å": 3.1, "face's_protons_left_in_the_cell": {"O–H": 2}, "energy_of_adding_the_first_eV": {"r²SCAN+rVV10": -1.47, "rev-vdW-DF2": -1.38, "optB88-vdW": -1.76, "HSE06-D3(BJ)": -1.64, "ωB97M-V": -1.55, "spread": "0.38 eV (26%)"}, "loss_by_heat": {"equation": "C₁₀H₂₃OSi* + H* → C₁₀H₂₄OSi", "doubts": ["Some of these results are doubtful; see the notes after them."], "reaction_energy_with_the_by_product_in_the_gas_eV": {"r²SCAN+rVV10": 3.26, "rev-vdW-DF2": 3.15, "optB88-vdW": 3.68, "HSE06-D3(BJ)": 3.35, "ωB97M-V": 3.38, "spread": "0.53 eV (16%)"}, "vibrations": "calculated", "log10_rate_per_molecule_per_second": {"r²SCAN+rVV10": [-17.4, -10.2, -5.4], "rev-vdW-DF2": [-16.1, -9.2, -4.6], "optB88-vdW": [-22.4, -14.2, -8.7], "HSE06-D3(BJ)": [-18.4, -11.0, -6.1], "ωB97M-V": [-18.9, -11.4, -6.3], "spread": [6.3, 5.0, 4.1]}, "notes_on_the_results": {"doubts": ["Its saddle is that of one stage of the reaction, and wasn't joined to the reactants and the product, so a higher one may lie on the way.", "The step C₁₀H₂₃OSi* + H* → C₁₀H₂₄OSi uses up a cell's 2 remaining acidic H, so by itself it can take at most 2 of its 4 molecules, and only thins the layer.", "The layer is crowded, in that its weakest molecule gains 0.5 eV less than a lone one in r²SCAN+rVV10. Any one molecule's loss can relieve that, so a fast loss may only thin the layer."]}}, "loss_by_H₂": {"equation": "C₁₀H₂₃Si* + H₂ → C₁₀H₂₄Si + H*", "doubts": ["Some of these results are doubtful; see the notes after them."], "reaction_energy_with_the_by_product_in_the_gas_eV": {"r²SCAN+rVV10": 1.95, "rev-vdW-DF2": 1.89, "optB88-vdW": 2.49, "HSE06-D3(BJ)": 1.96, "ωB97M-V": 2.16, "spread": "0.60 eV (31%)"}, "vibrations": "calculated", "log10_rate_per_molecule_per_second": {"r²SCAN+rVV10": [-25.6, -20.1, -16.3], "rev-vdW-DF2": [-25.0, -19.5, -15.8], "optB88-vdW": [-25.5, -20.0, -16.2], "HSE06-D3(BJ)": [-25.8, -20.2, -16.4], "ωB97M-V": [-26.9, -21.1, -17.2], "spread": [1.9, 1.6, 1.4]}, "notes_on_the_results": {"doubts": ["On its path the molecule comes near its periodic image, so the values include that contact.", "The layer is crowded, in that its weakest molecule gains 0.5 eV less than a lone one in r²SCAN+rVV10. Any one molecule's loss can relieve that, so a fast loss may only thin the layer."]}}}}, "precursor_on_a_full_layer": {"Ru(0001)": {"note": "These take the layer as given, though r²SCAN+rVV10 doesn't show it to stay at 150 or 250 or 350 °C.", "cell": "1.57 nm², with 226 atoms in the slab and its layer, 2×2 k-points and a cutoff of 510 eV", "doubts": ["Some of these results are doubtful; see the notes after them."], "not_searched": ["The clean face's reaction Ru(EtCp)₂ → Ru(EtCp)* + EtCp* wasn't searched here."], "whole_molecule": {"held_by": "no bond or hydrogen bond, going by distances", "shortest_distances_Å": {"its H to an inhibitor's H": 1.92}, "height_of_its_Ru_above_the_undisturbed_layer's_highest_heavy_atom_Å": -1.4, "bader_charge_of_the_bound_molecule_e": 0.01, "binding_energy_eV": {"r²SCAN+rVV10": -0.81, "rev-vdW-DF2": -0.74, "optB88-vdW": -1.06, "spread": "0.32 eV (40%)"}, "vibrations": "estimated", "desorption": {"log10_prefactor_per_second_at_250_C": 18.2, "log10_rate_constant_per_second": {"r²SCAN+rVV10": [8.7, 10.5, 11.7], "rev-vdW-DF2": [9.5, 11.2, 12.3], "optB88-vdW": [5.7, 8.1, 9.7], "spread": [3.8, 3.1, 2.6]}}}, "fastest_reaction_by_r²SCAN+rVV10_at_250_C": {"equation": "Ru(EtCp)₂ → C₁₄H₁₇Ru* + H*, by C–H scission", "doubts": ["Some of these results are doubtful; see the notes after them."], "sort": "scission of one of its C–H bonds", "lengths_at_its_top_Å": {"C–H, parting": 1.53}, "reaction_energy_eV": {"r²SCAN+rVV10": -0.59, "rev-vdW-DF2": -0.2, "optB88-vdW": -0.59, "spread": "0.39 eV (66%)"}, "vibrations": "estimated", "log10_prefactor_per_second_at_250_C": 11.6, "notes_on_the_results": {"doubts": ["By r²SCAN+rVV10 at 250 °C its H could return within a second, so its rate holds only if that H is carried off."]}}, "notes_on_the_results": {"doubts": ["The search took the layer to a lower form. Relaxed alone in r²SCAN+rVV10, it lies 0.13 eV lower for the bound precursor, and that energy counts from it. No barrier to the layer's change was calculated."]}}, "SiO₂": {"cell": "1.45 nm², with 233 atoms in the slab and its layer, 1×1 k-points and a cutoff of 540 eV", "whole_molecule": {"held_by": "no bond or hydrogen bond, going by distances", "shortest_distances_Å": {"its H to an inhibitor's H": 2.23}, "height_of_its_Ru_above_the_undisturbed_layer's_highest_heavy_atom_Å": -2.4, "bader_charge_of_the_bound_molecule_e": 0.0, "binding_energy_eV": {"r²SCAN+rVV10": -1.08, "rev-vdW-DF2": -1.05, "optB88-vdW": -1.43, "HSE06-D3(BJ)": -1.08, "ωB97M-V": -1.26, "spread": "0.38 eV (35%)"}, "vibrations": "estimated", "desorption": {"log10_prefactor_per_second_at_250_C": 18.2, "log10_rate_constant_per_second": {"r²SCAN+rVV10": [6.7, 9.0, 10.4], "rev-vdW-DF2": [7.1, 9.3, 10.7], "optB88-vdW": [2.5, 5.5, 7.6], "HSE06-D3(BJ)": [6.7, 8.9, 10.4], "ωB97M-V": [4.5, 7.2, 8.9], "spread": [4.6, 3.8, 3.1]}}}}}, "precursor_on_a_layer_with_one_molecule_missing": {"Ru(0001)": {"note": "These take the layer as given, though r²SCAN+rVV10 doesn't show it to stay at 150 or 250 or 350 °C.", "cell": "1.57 nm², with 184 atoms in the slab and its layer, 2×2 k-points and a cutoff of 510 eV", "not_searched": ["The clean face's reaction Ru(EtCp)₂ → Ru(EtCp)* + EtCp* wasn't searched here."], "whole_molecule": {"held_by": "no bond or hydrogen bond, going by distances", "shortest_distances_Å": {"its C to the face's Ru": 2.59}, "height_of_its_Ru_above_the_undisturbed_layer's_highest_heavy_atom_Å": -0.8, "bader_charge_of_the_bound_molecule_e": -0.02, "binding_energy_eV": {"r²SCAN+rVV10": -1.25, "rev-vdW-DF2": -1.05, "optB88-vdW": -1.28, "spread": "0.23 eV (18%)"}, "vibrations": "estimated", "desorption": {"log10_prefactor_per_second_at_250_C": 18.2, "log10_rate_constant_per_second": {"r²SCAN+rVV10": [3.3, 6.2, 8.1], "rev-vdW-DF2": [5.7, 8.1, 9.7], "optB88-vdW": [3.0, 5.9, 7.9], "spread": [2.7, 2.2, 1.8]}}}, "fastest_reaction_by_r²SCAN+rVV10_at_250_C": {"equation": "Ru(EtCp)₂ → C₁₄H₁₇Ru* + H*, by C–H scission", "doubts": ["Some of these results are doubtful; see the notes after them."], "sort": "scission of one of its C–H bonds", "lengths_at_its_top_Å": {"C–H, parting": 1.6}, "reaction_energy_eV": {"r²SCAN+rVV10": -1.17, "rev-vdW-DF2": -0.85, "optB88-vdW": -0.89, "spread": "0.32 eV (27%)"}, "vibrations": "estimated", "log10_prefactor_per_second_at_250_C": 11.9, "notes_on_the_results": {"doubts": ["By r²SCAN+rVV10 at 250 °C its H could return within a second, so its rate holds only if that H is carried off.", "The search met a form of the layer that lies 0.23 eV below the one that it was given, and its energies count from that."]}}, "notes_on_the_results": {"doubts": ["The search met a form of the layer that lies 0.23 eV below the one that it was given, and its energies count from that."]}}, "SiO₂": {"cell": "1.45 nm², with 200 atoms in the slab and its layer, 1×1 k-points and a cutoff of 540 eV", "whole_molecule": {"held_by": "no bond or hydrogen bond, going by distances", "shortest_distances_Å": {"its H to an inhibitor's H": 2.2}, "height_of_its_Ru_above_the_undisturbed_layer's_highest_heavy_atom_Å": -1.7, "bader_charge_of_the_bound_molecule_e": 0.0, "binding_energy_eV": {"r²SCAN+rVV10": -0.84, "rev-vdW-DF2": -0.82, "optB88-vdW": -1.2, "HSE06-D3(BJ)": -0.89, "ωB97M-V": -0.98, "spread": "0.38 eV (45%)"}, "vibrations": "estimated", "desorption": {"log10_prefactor_per_second_at_250_C": 18.2, "log10_rate_constant_per_second": {"r²SCAN+rVV10": [9.6, 11.3, 12.4], "rev-vdW-DF2": [9.8, 11.4, 12.5], "optB88-vdW": [5.2, 7.7, 9.4], "HSE06-D3(BJ)": [8.9, 10.7, 11.9], "ωB97M-V": [7.8, 9.9, 11.2], "spread": [4.6, 3.7, 3.1]}}}, "notes_on_the_results": {"doubts": ["The search met a form of the layer that lies 0.50 eV below the one that it was given, and its energies count from that.", "The precursor binds less strongly here than on the full layer. That layer's pose was tried here too, less the missing molecule, and did worse than there."]}}}, "comparison": {"about": "These are calculated steps on ideal slabs, and no forecast of whether or where a film grows, even where the methods agree. A rule that we built on such steps called 22 of 50 published cases of selective deposition rightly (44%), where always saying “no selectivity” gets 25. What follows comes from the same states as the rates above. The precursor's uptake is how often an empty site gains it for at least a second. Where the bound molecule stays that long, every collision is assumed to count, less any that a calculated saddle before that state turns back. Otherwise it's the collisions times the chance of its likeliest reaction that leaves its central atom there. It has a range where a product can fall back or carry that atom off, or where the whole molecule, if it ignored its neighbours, would fill most sites but leaves within a second, as the further step that uses that state up takes a second or no time. Where r²SCAN+rVV10 has a by-product leave within that second, its calculated exit is the further step, and gives no range. By our own criterion the inhibitor stays where a lone molecule takes the layer's form within 100 s at 100 Pa, and then can't return to the gas within a second. A form that loses an H to a metal, or an acidic one to a bare metallic nitride's N or a metal's adsorbed O (whose hop to the metal is assumed), stays instead unless it's over 0.2 eV uphill in free energy, with that H adsorbed or gone as H₂ at 0.1 Pa, and always where we lack the H's energy. The layer is then taken to be complete, unless heat removes one of its molecules, or takes one over the top of a scission on a metal (other than a β hydrogen's), within a second, which may only thin it, and the precursor then has no rate. Nor has it where a form that wouldn't last crosses such a top, or loses one of two fragments other than H, sooner than it returns to the gas. Otherwise, where no form stays the surface is taken to be clean, though a few molecules may still break there, and where only another form does, whose layer wasn't calculated, the precursor has no rate. A layer is full by our own cut-off on what a further molecule gains, and a missing molecule's site is as it was before the inhibitor came. Further bonds, cross-links and reactions of a molecule's leftover ligands are left out, and only a few sorts of loss were searched. A form that has given off a by-product is assumed not to return, though on a hydroxylated oxide it might, by taking a neighbouring OH's proton.", "the_inhibitor's_fate": {"Ru(0001)": {"note": "These leave out a possible way of decomposing, which wasn't searched.", "r²SCAN+rVV10": ["thins or decomposes", "thins or decomposes", "thins or decomposes"], "rev-vdW-DF2": ["thins or decomposes", "thins or decomposes", "thins or decomposes"], "optB88-vdW": ["thins or decomposes", "thins or decomposes", "thins or decomposes"]}, "SiO₂": {"r²SCAN+rVV10": ["stays", "stays", "stays"], "rev-vdW-DF2": ["stays", "stays", "stays"], "optB88-vdW": ["stays", "stays", "stays"], "HSE06-D3(BJ)": ["stays", "stays", "stays"], "ωB97M-V": ["stays", "stays", "stays"]}}, "at_250_C": {"the inhibitor": "By r²SCAN+rVV10, on Ru(0001) the inhibitor thins or decomposes, and on SiO₂ it stays. On Ru(0001) heat breaks up a better-held molecule of the layer in very roughly 10^-10 s (C₁₂H₂₈NSi* → CH₂* + C₁₁H₂₆NSi*, +0.1 eV), though its fragments may rejoin. What that leaves can differ from the calculated gap. On Ru(0001) 1 of the layer's 3 molecules broke further as it was packed. On SiO₂ the inhibitor's own barrier is rough, as its top is no saddle. On SiO₂ one more molecule would still lower the free energy, by up to 0.5 eV, so a real layer may be denser, and may block better."}}, "run_times": {"about": "Measured hours of all the calculations that this pair draws on, most of which other records share. A card is a GPU.", "programs": ["dft", "dft", "PET-MAD-S 1.6.0", "dft-python", "simple-dftd3 1.7"], "r²SCAN+rVV10": {"core_hours": 4877.69, "card_hours": 0.26}, "rev-vdW-DF2": {"core_hours": 337.76}, "optB88-vdW": {"core_hours": 252.49}, "HSE06-D3(BJ)": {"core_hours": 108.6, "card_hours": 0.01}, "ωB97M-V": {"core_hours": 428.09, "card_hours": 0.03}, "searches, and other runs": {"core_hours": 1135.02, "card_hours": 0.21}}}